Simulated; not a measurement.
{"formula": "Ta0.5Sc0.5B2", "space_group": "P6/mmm", "property": "random alloy", "of": {"alloy": "Ta1-xScxB2", "x": 0.5}, "method": {"name": "r²SCAN on a special quasirandom cell of 60 atoms, at 0 K and without the entropy of mixing", "program": "The DFT code, and icet 4.0 for the arrangement", "known_error": "We have no test on such alloys, and in our tests on eight alloys of two metals, the mixing energy missed the measured or fitted one by 17 meV per atom on average, and by 48 in Cu–Au."}, "notes": ["Neither end member was found to have moments, and the cell was calculated without spin.", "The distances are means over each shared site's 12 nearest atoms.", "The formation energy is relative to hcp Sc (ferromagnetic in r²SCAN, unlike the real metal; the moments lower that metal by about 40 meV per Sc atom), bcc Ta and α-rhombohedral B."], "values": {"mixing_energy_meV_per_atom": -148.9, "interaction_parameter_eV_per_shared_site": -1.787, "formation_energy_eV_per_atom": -0.94, "density_g_per_cm3": 7.94, "volume_Å3_per_atom": 9.38, "volume_above_vegards_law_percent": -2.1, "mean_nearest_neighbour_distances_Å": {"Ta–B": 2.46, "Sc–B": 2.47}}, "structure": {"cell": {"a": 3.092, "c": 3.397}, "sites": [[{"Ta": 0.5, "Sc": 0.5}, "1a", 0, 0, 0], ["B", "2d", "1/3", "2/3", 0.5]], "relaxed_in": "r²SCAN", "starting_structure": "one between the relaxed TaB2 and ScB2, both begun in the structure of TaB2, which is a measured one from the Crystallography Open Database"}, "ground_state": {"method": "r²SCAN", "program": "dft", "energy_above_hull_meV_per_atom": 8}, "notes_on_the_results": {"notes": ["Among measured and predicted phases the hull is of ScTaB4 (Immm), and lies 157 meV per atom below the end members in this structure, from which the mixing energy is taken.", "The mixing energy takes the end members on the cell's own k-points, and would be −148.9 meV per atom with them on their usual meshes. In our tests on small cells of metals, the k-points left errors of up to 4 meV per atom in the mixing energy.", "The structure is the supercell's average, in TaB2's symmetry, and the atoms lie up to 0.03 Å from its sites. A learned potential took the relaxation's first steps, and DFT finished it.", "The crystal lies 8 meV per atom above another structure of this formula, one from Alexandria in space group Immm. That structure has a formation energy of −0.948 eV per atom and 9.4 Å³ per atom, and is listed with 6 atoms in its primitive cell. On its own mesh of k-points, that structure's gap is zero in r²SCAN."]}, "run_times": {"this_property": ["r²SCAN single point, 5 runs (3 atoms): from 3 s (448 k-points, spin-polarised) to 25 s (3,600 k-points) on 4 vCPUs, summing to 38 s.", "r²SCAN relaxation (3 atoms, 1,584 k-points, 5 steps): 4 s on 4 vCPUs (Intel Xeon 6975P-C).", "r²SCAN relaxation (3 atoms, 8,820 k-points, 6 steps): 3 s on one H100 GPU.", "r²SCAN single point with band energies (3 atoms, 2,028 k-points, bands at 540 k-points): 5 s on 4 vCPUs (Intel Xeon 6975P-C).", "r²SCAN single point with density of states (3 atoms, 6,137 k-points): 4 s on 4 vCPUs (AMD EPYC 9R05).", "r²SCAN+SOC single point with density of states (3 atoms, 6,137 k-points): 3 s on one H100 GPU.", "The learned potential PET-MAD, first guess at the structure, which DFT may not use (3 atoms): 14 s on 4 vCPUs (AMD EPYC).", "r²SCAN single point, 5 runs (3 atoms): from 5 s (1,210 k-points, spin-polarised, light settings) to 36 s (3,600 k-points) on 4 vCPUs (Intel Xeon), summing to 60 s.", "r²SCAN single point (60 atoms, 180 k-points): 4.2 min on 16 vCPUs (Intel Xeon).", "r²SCAN relaxation, 2 runs (3 atoms): 9 s (1,584 k-points, 7 steps) and 20 s (8,379 k-points, 4 steps) on 4 vCPUs (Intel Xeon).", "r²SCAN relaxation (60 atoms, 80 k-points, 5 steps): 2.6 min on 16 vCPUs (Intel Xeon).", "r²SCAN single point with band energies (3 atoms, 1,617 k-points, bands at 500 k-points): 7 s on 4 vCPUs (Intel Xeon).", "The learned potential PET-MAD, relaxations of the shaken end members, with the choice of their supercell (60 atoms): 27 s on 4 vCPUs (AMD EPYC).", "icet and the learned potential PET-MAD, search for a special quasirandom structure, and its relaxation to start DFT from (60 atoms): 32 s on 4 vCPUs (AMD EPYC).", "Together these used 2.0 vCPU-hours and 6 s of an H100.", "Of these, the runs added for a random alloy's supercell (methods run: r²SCAN, a learned potential) used 2.0 vCPU-hours and 3 s of an H100.", "A calculation may also rest on runs that weren't added for it.", "Its runs, timed or not, include those on its pure end members."]}}